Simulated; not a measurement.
{"formula": "ThFe2Ge2", "space_group": "I4/mmm", "property": "optical response and colour of a metal", "method": {"name": "r²SCAN", "program": "dft", "known_error": "In our tests on 21 metals, its reflectance near 633 nm missed the measured one by 4 percentage points in the median, but by 19 to 28 in copper, TiN and AuAl₂, and in an earlier test by 38 in VN."}, "notes": ["The spectrum is that of independent particles, without local fields or spin–orbit coupling. The free electrons' damping isn't calculated, but taken as 0.1 eV. The transitions between bands are smeared by 0.1 eV, and their lifetimes, which would smooth peaks and dips, are left out.", "A reflectance is a flat surface's at normal incidence, and the colour is that of its mirror reflection in daylight. They and ε are means over polarisations. The film is free-standing and has that mean ε, and the sunlight is AM1.5G. The sphere is far smaller than the wavelength, and a value for a range is a mean over photon energy.", "These are the figures of the magnetic order that is given, and can change much with that order. The plasma energy and colour can be far off if the moments are false. Its magnetic order, with its orbitals, has less symmetry than the structure, and so adds to any difference between polarisations. Domains, or warmth, would average that part out.", "The lowest plasmon is taken as the first energy at which ε₁ rises through zero with an ε₂ under 2, or under 5 if that zero is sharp. The strongest peak of energy loss can lie far higher. Over 8 eV ε₁ often grazes zero, so the plasmon can be many eV wide, and another zero could have counted. Its energy hasn't been tested against measurement.", "The remaining notes are on the crystal's structure and ground state.", "r²SCAN can give a metal moments that are too large, or that the real one lacks, and can choose the wrong order."], "caution": "The crystal's structure or ground state is in some doubt; see the notes after the results.", "structure": {"cell": {"a": 4.115, "c": 10.416}, "sites": [["Th", "2a", 0, 0, 0], ["Fe", "4d", 0, 0.5, 0.25], ["Ge", "4e", 0, 0, 0.3741]], "relaxed_in": "r²SCAN", "starting_structure": "a calculated one from the Materials Project"}, "values": {"unscreened_plasma_energy_of_free_electrons_eV": 2.21, "polarisation_of_plasmon_and_onset": "along c", "lowest_plasmon_eV": 16.28, "interband_onset_eV": null, "reflectance_percent": {"450 nm": 45, "550 nm": 48, "633 nm": 53, "650 nm": 53}, "permittivity_at_633_nm": {"ε1": 2.9, "ε2": 22}, "interband_ε2": {"0.5 eV": 51, "0.75 eV": 38, "1 eV": 32, "1.25 eV": 24, "1.5 eV": 22, "2 eV": 21, "3 eV": 12, "5 eV": 10}, "colour_CIELAB": {"L*": 75, "a*": 2, "b*": 5, "C*": 5}, "sunlight_absorbed_by_an_opaque_piece_percent": 48, "daylight_through_a_10_nm_film_percent": 26, "width_of_hyperbolic_range_eV": null, "absorption_of_a_small_sphere_in_water_um2_per_um3": {"400 to 700 nm": 15, "700 to 1350 nm": 5.1}, "mean_interband_ε2_from_800_to_2500_nm": 32}, "ground_state": {"method": "r²SCAN", "program": "dft", "energy_above_hull_meV_per_atom": 0, "magnetic_order": "antiferromagnetic"}, "notes_on_the_results": {"notes": ["The free electrons' plasma energy is 2.21 eV (1.9 across c and 2.7 along c). The plasmon is given for light polarised along c, where the crystal conducts best. That polarisation's ε₁ first rises through zero at 0.54 eV, but with an ε₂ of 61 that is too damped to count as a plasmon. The lowest zero that is sharp, or has little loss, is the plasmon at 16.28 eV.", "For light polarised along c, the ε₂ of the transitions between bands is already over 1 at 0.3 eV, the lowest energy that is looked at, so no onset is given. A clear window, in which it stays under 1 just above the plasmon, is looked for only where the plasmon lies under 5 eV.", "At 633 nm, by axis, ε is 4.9 + 22i across c and −1.1 + 22i along c. Depending on the polarisation, the reflectance runs from 49 to 56%, a contrast of 7 points.", "The absorption of a small sphere of it in water has no strong, clear peak between 0.5 and 5 eV, but rises to 41 μm² per μm³ by 5 eV. The sphere's plasmon needs ε₁ near −3.5 and a small ε₂.", "From 5.16 eV to 5.87 eV, ε₁ is negative for one polarisation and positive for another, and that is the widest of several such stretches. But to count as hyperbolic it has to be larger in size than ε₂ in both, and no such range is 0.05 eV wide. Within that stretch it comes nearest at 5.68 eV, where ε is 0.78 + 11i across c and −0.89 + 9.9i along c.", "The order of its spins splits polarisations that the structure makes alike, so its contrast between polarisations and any hyperbolic range may owe something to that order, and aren't given as values.", "The remaining notes are on the crystal's structure and ground state.", "In its magnetic order, a distortion strains the crystal by up to 1.7%, which is averaged out in the structure that is given."]}, "run_times": {"this_property": ["r²SCAN single point with independent-particle optics (10 atoms, 576 k-points, 97 empty bands, spin-polarised): 67 min on 16 vCPUs (AMD EPYC)."]}}